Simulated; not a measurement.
{"formula": "Pd2P", "space_group": "Fm-3m", "property": "plasma frequency and Fermi velocity", "method": {"name": "r²SCAN", "program": "The DFT code and BoltzTraP2 26.3.1", "known_error": "In our tests on 28 metals, its plasma frequencies missed the measured ones by 13% in the median and were mostly too high, most of all in the magnets Fe and FeSn, at 1.7 and 2.6 times the measured."}, "notes": ["BoltzTraP2 interpolated the bands from 145 irreducible k-points. The sums over the Fermi surface are at 300 K, without spin–orbit coupling. The plasma frequency is Drude's, unscreened. All electrons are taken to have one mean free path λ, which isn't calculated. Correlations that make electrons heavier are left out."], "caution": "The crystal's structure or ground state is in some doubt; see the notes after the results.", "values": {"plasma_frequency_eV": 6.79, "rms_fermi_velocity_1e5_m_per_s": 6.58, "resistivity_times_mean_free_path_1e-16_ohm_m2": 7.21}, "structure": {"cell": {"a": 5.69}, "sites": [["Pd", "8c", 0.25, 0.25, 0.25], ["P", "4a", 0, 0, 0]], "relaxed_in": "r²SCAN", "starting_structure": "a calculated one from the Alexandria database"}, "ground_state": {"method": "r²SCAN", "program": "dft", "energy_above_hull_meV_per_atom": 73, "magnetic_order": "none"}, "notes_on_the_results": {"notes": ["On their own k-mesh, these sums have 0.62 states per eV and atom at the Fermi level.", "The remaining notes are on the crystal's structure and ground state.", "Another structure of this formula, one built by analogy with a form of Pd₂As, in space group Cmc2_1, lies 5 meV per atom below the crystal."]}, "run_times": {"this_property": ["r²SCAN single point with band energies, 3 runs (3 atoms, 1,024 k-points): from 4 s (bands at 145 k-points) to 10 s (bands at 320 k-points) on 4 vCPUs (Intel Xeon), summing to 20 s.", "BoltzTraP2, band interpolation and Boltzmann transport, 2 runs (3 atoms, 3 bands): 10 s (72 irreducible k-points) and 13 s (145 irreducible k-points) on 4 vCPUs (Intel Xeon).", "Together these used 2.9 vCPU-minutes."]}}